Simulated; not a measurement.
{"formula": "Cd2(SO4)(OH)2", "space_group": "C2/c", "property": "point defect", "of": {"defect": "interstitial O"}, "method": {"name": "r²SCAN supercell at one k-point, searched from several starting structures in PBEsol, corrected for its size, and set against HSE06's band edges", "program": "VASP 6.6.1, with our DFT code for the band edges and the permittivity, and pydefect 0.10.1 for the correction"}, "notes": ["Charges from +2 to −2 were calculated, in a supercell of 88 atoms whose images lie 10.1 Å apart. There, at one mean-value k-point, away from Γ, VASP relaxed 16 defect structures with PBEsol, and then, with r²SCAN, the best at each charge that the defect held. A relaxation stops, often at its first step in the second functional, once it is predicted to gain under 4 meV more in the first or 8 meV in the second, and that gain is counted. One that runs out of steps may have up to 50 meV left. The size correction (after Kumagai and Oba) uses a static permittivity of 7.0 to 8.1 by axis.", "The remaining notes are on the crystal's structure and ground state.", "The gap in r²SCAN is typically 20 to 30% too narrow, by our tests."], "values": {"host_band_gap_eV": 4.57, "stable_charges": [1, 0, -2], "transition_levels": [{"charges": "+1/0", "above_valence_band_eV": 1.25, "below_conduction_band_eV": 3.32}, {"charges": "0/-2", "above_valence_band_eV": 3.15, "below_conduction_band_eV": 1.42}], "formation_energy_with_fermi_level_at_valence_band_top_eV": {"+2": 1.79, "+1": 1.49, "0": 2.74, "-1": 6.36, "-2": 9.03}, "formation_energy_with_fermi_level_in_mid_gap_eV": 2.74, "growth_for_these_energies": {"favours_the_defect": "most", "chemical_potentials_from_elements_at_0_K_eV": {"O": -1.1}, "in_equilibrium_with": ["O₂ gas at 1000 K and 1 bar"]}, "opposite_growth": {"chemical_potentials_from_elements_at_0_K_eV": {"O": -1.96}, "in_equilibrium_with": ["H₂ gas at 1000 K and 1 bar", "solid CdO from the Materials Project", "solid CdS from the Materials Project"], "adds_to_formation_energy_eV": 0.86}, "unpaired_electrons": {"+1": 1, "0": 0, "-2": 0}, "capture_of_a_carrier": {"charge_before": -2, "captures": "hole", "zero_phonon_line_eV": 2.67, "relaxation_energy_eV": 1.02, "mean_phonon_energy_meV": 49, "huang_rhys_factor": 20.8, "classical_barrier_to_nonradiative_capture_eV": 0.68, "emission_peak_if_radiative_eV": 1.66, "emission_width_at_300_K_eV": 0.61}}, "structure": {"cell": {"a": 11.602, "b": 7.753, "c": 6.485, "beta": 116.74}, "sites": [["Cd", "8f", 0.2487, 0.0974, 0.1866], ["H", "8f", 0.0904, 0.1398, 0.6931], ["S", "4e", 0, 0.3132, 0.25], ["O", "8f", 0.0417, 0.2056, 0.108], ["O", "8f", 0.1093, 0.4248, 0.4058], ["O", "8f", 0.1816, 0.1335, 0.7995]], "relaxed_in": "r²SCAN", "starting_structure": "a calculated one from the Materials Project"}, "ground_state": {"method": "r²SCAN", "program": "our DFT code", "energy_above_hull_meV_per_atom": 0, "magnetic_order": "none"}, "notes_on_the_results": {"notes": ["Aligned by the mean electrostatic potential, HSE06's valence-band top lies 0.79 eV below r²SCAN's, and its conduction-band bottom 0.43 eV above r²SCAN's, whose gap is 3.35 eV with the supercell's settings. Unless it is said below, a deep level stays put while those edges move, so its depth changes by that edge's shift.", "The level (0/−2) takes more than one electron at once (negative U), and there the charge −1 lies 0.48 eV higher.", "At a charge of −2, it has 1 S at 1.52 Å, and 2 O atoms have moved 1.0 Å away from it. At a charge of 0, it has 1 O at 1.47 Å, and one O atom has moved 0.9 Å away from it. At a charge of +1, with one unpaired electron and 82% of the atoms' spin on two O, it has 1 H at 1.07 Å, and one H atom has moved 0.9 Å off its site.", "At a charge of +2 it or the atoms near it can rearrange, but the best such structure that was found misses being stable by 0.30 eV where it comes nearest: it has 2 O at 1.42 to 1.46 Å, and one Cd atom has moved 1.2 Å away from it.", "From its element at 0 K, whatever else that would form, it costs 1.10 eV less.", "At a charge of −2 the defect can capture a hole from the valence-band top, which frees 2.67 eV. The atoms then move, by 4.4 amu^½ Å in mass-weighted distance, and give 1.02 eV to phonons, so the emission peaks at 1.66 eV. Of that relaxation, 0.38 eV is the correction for the cell's size, mostly for the ions' polarisation beyond it. The motion and its forces are only those within the cell. By the forces that set off that motion, the phonons' mean energy is 49 meV, and so the Huang–Rhys factor is 21. That makes the band 0.52 eV wide at half its height in the cold, and 0.61 eV at 300 K. The two states' parabolas cross 0.68 eV up, which is the classical barrier to capture without light. Any error in HSE06's gap passes into these energies. This capture is at the level (−1/−2), 2.67 eV above the valence-band top and 1.90 eV below the conduction-band bottom. That isn't among the levels above, since the state at a charge of −1 misses being stable by 0.48 eV where it comes nearest. In that state, with one unpaired electron and 95% of the atoms' spin on three O, it has 1 S at 1.55 Å, and 2 O atoms have moved 0.8 Å away from it. Stiff modes rule the phonons' mean energy, so the Huang–Rhys factor is a lower bound. The hole is taken from its band's edge, though by this method it first traps itself in this crystal, by 0.66 eV, which would lower the zero-phonon line by as much. In our tests in GaN, this method's emission peaks were 0.15 to 0.9 eV too low.", "H₂ and O₂ are taken as no richer than at 1000 K and 1 bar, and all else is at 0 K. With the Fermi level less than 0.05 eV below the conduction-band bottom its energy is below zero, so it would form until it had pushed the Fermi level back.", "Each charge's spin was chosen at a k-point that splits degenerate levels, and in PBEsol unless another came close there, so a higher one may be the true one. Only its likeliest places were calculated, so a lower one may have been missed. Only the nearest neighbours are listed, so longer bonds may be left out. HSE06 often makes so wide a gap too narrow, by a few tenths of an eV or, in the widest, by over 2 eV, so levels may lie further from one edge or both than is given, and one just inside the true gap may be missed. The edges' error also passes into the formation energies of charged states, and of those with a shallow or localised carrier."], "on_the_method": {"known_error": "This sort of defect wasn't checked systematically, but donors' levels deeper than 0.1 eV were 0.4 eV from measured ones on average, and anion vacancies' 0.6 eV; formation energies were 0.5 eV off for Schottky and Frenkel pairs, nearly all in halides, and a like calculation of neutral oxygen vacancies was 0.8 eV off."}}, "run_times": {"this_property": ["Our DFT code, r²SCAN single point (22 atoms, 36 k-points): 15 s on 4 vCPUs (Intel Xeon).", "Our DFT code, HSE06 single point with band energies (22 atoms, 3×3×3 k-mesh, bands at 1 k-point): 52 s on 16 vCPUs (AMD EPYC).", "Our DFT code, r²SCAN single point with band energies (22 atoms, 75 k-points, bands at 4 k-points): 21 s on 4 vCPUs (Intel Xeon).", "Our DFT code, r²SCAN DFPT Γ-point phonons, permittivity and Born charges with their ground state (22 atoms, 36 k-points, further k-points of its own for the field's response): 46 s on 16 vCPUs (AMD EPYC).", "pydefect, finite-size charge corrections, 18 runs: 2 to 3 s each on 4 vCPUs, summing to 37 s.", "Its runs, timed or not, include those on the perfect crystal, and any on an element, but not those behind its hull of competing phases."]}}